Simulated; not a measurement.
{"formula": "C2H2AgN3", "space_group": "P-1", "property": "orbital make-up of the electronic states", "method": {"name": "r²SCAN+rVV10, with Löwdin's projections of the states", "program": "our DFT code", "known_error": "In our tests on 61 crystals, our DFT code and VASP agreed within 0.05 eV on a centre and 1 point on a share nine times in ten, but another choice of orbitals often changes a share by 10 to 60% of itself, and typically moves a centre by 0.1 eV, or by 0.3 for an early metal's d and 0.7 for a metal's p."}, "notes": ["Our DFT code projects the states on free atoms' orbitals, made orthogonal by Löwdin's method, and our own script averages over energy, so counts and shares are approximate.", "A shell's centre is the mean energy of the middle 80% of its filled states, over all its element's atoms, and its marks are the means around their 10% and 90% points. Its count includes its share of the bonds, so a formally empty shell has one too.", "Energies are from the valence-band top, and states are counted down to −12 eV. A shell may have gaps between its marks, so its centre is a mean and needn't be a level. Weight in a distant band can pull a mark far out, and the centre too.", "The shares of the highest filled and the lowest empty state are means over any states that are degenerate with them. Those within 0.3 eV can differ, since a flatter band nearby can outweigh that state.", "The remaining notes are on the crystal's structure and ground state.", "The gap in r²SCAN+rVV10 is typically 20 to 30% too narrow, by our tests."], "caution": "Some of these results are doubtful; see the notes after them.", "structure": {"cell": {"a": 7.708, "b": 8.64, "c": 11.425, "alpha": 80, "beta": 78.46, "gamma": 86.79}, "sites": [["Ag", "2i", 0.0853, 0.1594, 0.461], ["Ag", "2i", 0.1913, 0.6112, 0.7522], ["Ag", "2i", 0.3615, 0.925, 0.9597], ["Ag", "2i", 0.407, 0.3163, 0.2646], ["C", "2i", 0.046, 0.1317, 0.0972], ["C", "2i", 0.179, 0.6044, 0.3774], ["C", "2i", 0.1985, 0.011, 0.2189], ["C", "2i", 0.259, 0.1004, 0.7046], ["C", "2i", 0.2643, 0.457, 0.0136], ["C", "2i", 0.3029, 0.4621, 0.5069], ["C", "2i", 0.3466, 0.9319, 0.5922], ["C", "2i", 0.4153, 0.3339, 0.8831], ["N", "2i", 0.0007, 0.1944, 0.1971], ["N", "2i", 0.1003, 0.116, 0.2761], ["N", "2i", 0.1314, 0.665, 0.4783], ["N", "2i", 0.1689, 0.0152, 0.1063], ["N", "2i", 0.2126, 0.5719, 0.5627], ["N", "2i", 0.2473, 0.0644, 0.5965], ["N", "2i", 0.2875, 0.4773, 0.3902], ["N", "2i", 0.2872, 0.446, 0.8952], ["N", "2i", 0.361, 0.999, 0.763], ["N", "2i", 0.3691, 0.359, 0.0713], ["N", "2i", 0.4181, 0.8893, 0.6894], ["N", "2i", 0.4673, 0.2788, 0.9863], ["H", "2i", -0.0098, 0.1698, 0.0171], ["H", "2i", 0.1346, 0.652, 0.2943], ["H", "2i", 0.193, 0.2005, 0.7408], ["H", "2i", 0.1699, 0.5364, 0.0572], ["H", "2i", 0.2932, 0.933, 0.2588], ["H", "2i", 0.3665, 0.8668, 0.5179], ["H", "2i", 0.3813, 0.3709, 0.5504], ["H", "2i", 0.4706, 0.2936, 0.7989]], "relaxed_in": "r²SCAN+rVV10", "starting_structure": "a measured one from the Crystallography Open Database"}, "values": {"filled_shells": {"Ag 4d": {"electrons_per_atom": 9.8, "centre_eV": -1.87, "lower_mark_eV": -3.9, "upper_mark_eV": -0.5}, "C 2p": {"electrons_per_atom": 2.5, "centre_eV": -5.8, "lower_mark_eV": -10.5, "upper_mark_eV": -1.2}, "N 2p": {"electrons_per_atom": 3.6, "centre_eV": -4.64, "lower_mark_eV": -10.1, "upper_mark_eV": -0.9}, "H 1s": {"electrons_per_atom": 0.7, "centre_eV": -7.33, "lower_mark_eV": -10.6, "upper_mark_eV": -5.0}}, "shares_within_0.3_eV_of_the_valence_band_top_percent": {"Ag 4d": 56, "N 2p": 30, "C 2p": 3, "the rest": 11}, "shares_within_0.3_eV_of_the_conduction_band_bottom_percent": {"N 2p": 22, "C 2p": 20, "H 1s": 5, "Ag 4d": 2, "the rest": 51}, "shares_of_the_highest_filled_state_percent": {"Ag 4d": 57, "N 2p": 30, "C 2p": 2, "the rest": 11}, "shares_of_the_lowest_empty_state_percent": {"H 1s": 9, "N 2p": 6, "C 2p": 5, "Ag 4d": 4, "the rest": 76}}, "ground_state": {"method": "r²SCAN+rVV10", "program": "our DFT code", "energy_above_hull_meV_per_atom": 272, "magnetic_order": "none"}, "notes_on_the_results": {"notes": ["What a shell has below the lowest energy that is counted, as in the 2s bands of N, O and F, is left out, so its count can be short. That limit may run through a band here, so the marks and centres of C 2p, N 2p and H 1s may depend on it.", "The rest of the states lies in shells that aren't named, such as most elements' outer s, or in no orbital, as between the atoms. At the conduction-band bottom it is so large that the named shells are a poor description. Most metals' empty p shells aren't projected on, so their neighbours' counts and shares take in part of that weight.", "The remaining notes are on the crystal's structure and ground state.", "Its volume ends 6% smaller than in the measured structure from which it began.", "The crystal's strongest bonds, judged by their lengths, formed layers before its relaxation, and now form a three-dimensional network."]}, "run_times": {"this_property": ["Our DFT code, r²SCAN+rVV10 single point with density of states (64 atoms, 36 k-points, 280-point k-mesh for the density of states): 4.3 min on 16 vCPUs (AMD EPYC)."]}}